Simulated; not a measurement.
{"formula": "RbCu2OsCl8", "space_group": "P-1", "property": "band gap", "method": {"name": "HSE06, without phonons or spin–orbit coupling", "program": "dft", "known_error": "In our tests on 44 magnetic insulators of 3d metals, HSE06 missed the measured gap, mostly an edge of absorption, by 0.7 eV on average, and was usually too wide."}, "notes": ["Whether the gap is direct is judged in the zone of the magnetic cell, which is twice as large as the crystal's primitive cell and folds its bands.", "HSE06 with spin–orbit coupling isn't set up here for magnets.", "Spin–orbit coupling, which is left out, may change this gap.", "The remaining notes are on the crystal's structure and ground state.", "r²SCAN binds monovalent Cu in halides too weakly against divalent Cu and the metal, by 0.3 to 0.5 eV for each Cu atom in our tests against measurement. So it makes the real CuCl, CuBr and CuI unstable, and halides with less Cu too stable.", "Without a U, r²SCAN+rVV10 can turn an insulating oxide or halide with moments into a metal.", "The magnetic orders were compared without spin–orbit coupling, which is strong on Os, and can change which is lowest.", "r²SCAN+rVV10 can give a metal moments that are too large, or that the real one lacks, and can choose the wrong order."], "values": {"band_gap_eV": 0.67, "gap_type": "direct", "least_direct_gap_eV": 0.67, "band_gap_with_spin_orbit_eV": null}, "structure": {"cell": {"a": 5.962, "b": 6.587, "c": 8.006, "alpha": 104.68, "beta": 98.97, "gamma": 88.17}, "sites": [["Rb", "1a", 0, 0, 0], ["Cu", "2i", 0.4788, 0.5223, 0.1894], ["Os", "1g", 0, 0.5, 0.5], ["Cl", "2i", 0.0827, 0.5171, 0.2247], ["Cl", "2i", 0.1777, 0.819, 0.6217], ["Cl", "2i", 0.3405, 0.32, 0.545], ["Cl", "2i", 0.5138, 0.7636, 0.0316]], "relaxed_in": "r²SCAN+rVV10", "starting_structure": "a calculated one from the Alexandria database"}, "ground_state": {"method": "r²SCAN+rVV10", "program": "dft", "energy_above_hull_meV_per_atom": 49, "band_gap_eV": 0.0, "band_gap_with_spin_orbit_eV": 0.0, "magnetic_order": "antiferromagnetic"}, "notes_on_the_results": {"notes": ["The structure was relaxed as a metal's, since r²SCAN+rVV10 leaves it no gap."]}, "run_times": {"this_property": ["HSE06 single point with band energies, 3 runs (24 atoms, 18 k-points, spin-polarised): from 1.9 min (bands at 7 k-points) to 2.1 min (bands at 9 k-points) on 32 vCPUs (Intel Xeon), summing to 5.9 min.", "PBEsol+U single point, 6 runs (24 atoms, 6 k-points, spin-polarised): 21 to 29 s each on 4 vCPUs (Intel Xeon), summing to 2.6 min.", "PBEsol+U search for the lowest filling of the orbitals (24 atoms, 6 k-points, spin-polarised, light settings): 2.9 min on 4 vCPUs (Intel Xeon).", "Together these used 3.5 vCPU-hours."]}}